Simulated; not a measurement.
{"defect": "Al in place of N", "place": "2.3 Å from the electrode's outer plane at interface 1", "stack": "amorphous HfO₂ and amorphous SiO₂ between TiN(001) electrodes with 1.7 more O per nm²", "series": ["The electrode's outermost N site at interface 1, in a stack of amorphous HfO₂ and amorphous SiO₂ between TiN(001) electrodes with 1.7 more O per nm², by what takes it", "Al in place of N, in a stack of amorphous HfO₂ and amorphous SiO₂ between TiN(001) electrodes with 1.7 more O per nm², by its depth"], "model": "The clean cell has 311 atoms and an area of 116 Å², with sides of 10.8 and 10.8 Å. It repeats the electrode and the oxide with no vacuum, so it's a shorted capacitor with two interfaces, whose outer planes of metal are 23.0 Å apart. The amorphous HfO₂ lies at interface 1 and reaches 12.2 Å from it, and the amorphous SiO₂ at interface 2. The electrode is 5 atomic planes of rock-salt TiN(001). It has r²SCAN's lattice. The oxide has 2 O atoms beyond its formula for each interface. So thin a glass lies partly in layers along the electrodes. The clean stack has fields of its own, which a charged defect feels: its bands fall towards the boundary between the oxides from both sides, by about 1.2 eV through the SiO₂. The learned potential PET-MAD melted the oxide and cooled it over 19 ps to its bulk's density, with springs that kept the electrode whole, the silica fully bonded and the layers from mixing. r²SCAN took the lowest of 3 such stacks, tried 56 local disturbances on it (none of the last round lowered it by over 0.06 eV), and relaxed its atoms and period. It is one model, and a real interface has many structures. A barrier comes from a straight line through the oxide's inner potentials, extended towards the metal, though in a glass they can bend. ", "method": "Plane-wave PAW DFT, with waves that fade out about a cutoff of 510 eV and end at 561, a shifted 2×2×1 k-mesh and 0.2 eV of Gaussian smearing, extrapolated to none. The meta-GGA r²SCAN relaxed all the atoms. The screened hybrid HSE06, the meta-GGA LAK and the GGA PBEsol are single points on its structures. Each functional's last run had a search for lower electronic states, and a free spin unless a note says otherwise. A hybrid gives the oxide the widest gap of these, and is the least suited to the metal. The learned potential PET-MAD relaxed 17 starts at this site. r²SCAN relaxed 3 of the resulting forms. Before r²SCAN's lowest form was chosen, another learned potential relaxed 64 distortions of the best so far, and r²SCAN relaxed 1 of the new forms that it gave. The lattice is the clean stack's. Every formation energy includes r²SCAN's step to a 4×4×1 mesh, which is +0.06 eV. The oxide's band edges are its bulk's in the same functional, lined up by the potential at its inner atoms. A glass's lie in the tails of its bands. The cell is neutral, so any charge on the defect comes from the electrodes, whose Fermi level sets it. Every value is for this cell's 8.6 × 10¹³ defects per cm², with no correction to a lone defect. Inside the oxide that density favours smaller charges, lowers a positive defect's levels and raises a negative one's. No value has vibrations or temperature.", "known_errors": "Against 10 measured barriers for electrons, in stacks with stoichiometric interfaces, HSE06 was 1.34 eV off on average (42% of their size), mostly too low. That failed our check, as it did no better between like cases than predicting no change. Against 8 measured barriers for electrons, in stacks with oxidised interfaces, HSE06 was 0.80 eV off on average (25% of their size), mostly too low. That failed our check, as it did no better between like cases than predicting no change. A defect's shift of the barrier had the measured sign in 9 of 9 cases in HSE06, as a median over sites, though 7 of those medians were under 0.1 eV. No formation energy or size of a shift was checked. Where this model's barriers differ from a real gate's, a defect inside the oxide can take another charge there, and its energy differs by about its charge times that. In r²SCAN, doubling the cell's area (at one k-point) lowered the formation energies of charged defects inside the oxide by 0.07 to 0.21 eV in HfO₂ (four cases, averaging 3.5% of their mean size) and by 0.4 to 0.5 eV in SiO₂ (three, 23%). It moved two in amorphous Al₂O₃ by −0.1 and +0.7 eV, the second of which had rebuilt the small cell's glass, and two at an interface by up to 0.06 eV. A harder search, from other random starts, agreed within 0.02 eV in 22 of 23 sampled cases, and lowered one O vacancy in a glass by 1.4 eV (23%). Both used only PET-MAD. Further starts from another learned potential lowered 5 of 50 cases by over 0.1 eV, by a median of 0.4 eV (19%) and up to 4.8, and the method says whether this case had those. No search annealed, so a lower form can still be missed, above all in a glass.", "notes": ["In r²SCAN Hf195 has left its site, 3.6 Å from the electrode's outer plane at interface 1, in the amorphous HfO₂, for a place 2.0 Å away and 2.4 Å from the electrode's outer plane at interface 1. So the values are of the defect together with that rearrangement.", "In r²SCAN the bonding also changed over 5 Å from the defect (6 bonds), which is particular to this model, and the bands' shifts include that dipole.", "In LAK the program warned that some Bader basins are unstable, as they can be in a metal, so those atoms' charges are less sure."], "conventions": "A formation energy exchanges atoms with fcc Al and N₂ molecules. A solid element has its r²SCAN structure and no spin, and a hybrid's energy for a metal is a doubtful zero. Edges and peaks count from the Fermi level, and the near atoms' places from the defect, with z rising through the oxide from interface 1 to 2. The barrier runs from the Fermi level to the oxide's conduction edge. The bands' shift fades towards a far electrode because the two are shorted. The barrier's shift follows that of the bands back to the nearer interface, and a positive one raises the electrode's effective work function. A peak is one in the density of Kohn–Sham states on the oxide's atoms near the defect, between −5 and +2.8 eV, and isn't a charge transition level. An orbital of both spins that lay wholly on those atoms would count as two states.", "the_site_in_the_clean_stack_in_r²SCAN": [{"atom": "N120", "bonds_angstrom": ["Ti 2.06", "Ti 2.08", "Ti 2.09", "Ti 2.10", "Ti 2.12"], "bader_charge": -1.68}], "agreement_of_the_functionals": {"formation_energy": "the same sign in all, with a spread of 1.58 eV, or 43% of its mean size", "shift_of_the_barrier": "the same sign in all, with a spread of 0.07 eV, or 28% of its mean size"}, "relaxed_structure": {"r²SCAN": {"bonds_angstrom": {"Al312": {"O180": 1.85, "O181": 1.88, "O309": 1.89, "O219": 1.89, "O165": 1.94}}, "new_bonds_between_host_atoms_angstrom": {"N121–Hf195": 2.25, "Ti129–O175": 2.46, "Hf137–O178": 2.36, "O175–Hf195": 2.24, "Hf195–O308": 2.31, "Hf200–O202": 2.62}, "broken_bonds_angstrom": {"Hf133–O141": 3.11, "Hf136–O142": 3.15, "Hf149–O198": 3.12, "O166–Hf195": 4.03, "O180–Hf195": 3.95, "O183–Hf200": 3.13, "O191–Hf195": 4.05, "O192–Hf204": 2.98}, "largest_move_of_a_host_atom_angstrom": {"within 5 Å": 1.98, "beyond": 0.49}, "near_atoms_angstrom": {"Al312": [0.0, 0.0, 0.0], "O180": [0.41, -0.33, 1.78], "O181": [0.2, -1.85, -0.24], "O309": [-1.85, -0.31, -0.23], "O219": [1.79, 0.54, -0.27], "O165": [-0.5, 1.87, -0.16], "Hf140": [1.52, 2.54, 0.41], "Hf132": [1.48, -2.26, 1.3], "Hf195": [-2.65, 1.56, 0.13], "Ti123": [1.97, 0.51, -2.38], "Hf174": [-1.95, -2.47, -0.1], "Ti110": [0.29, -2.09, -2.39], "Ti124": [-0.6, 2.28, -2.34], "Ti128": [-2.39, -0.33, -2.38], "N105": [2.28, -1.52, -2.34], "N112": [1.43, 2.6, -2.19], "O166": [0.58, 3.04, 2.03]}}}, "other_minima_without_the_electronic_search": {"r²SCAN": [{"eV_higher": 0.29, "bonded_to": "four O"}]}, "electrons": {"HSE06": {"oxide_edges_nearest_the_defect_in_the_clean_stack_eV": {"valence": -4.19}, "those_edges_as_the_layer_of_defects_shifts_them_eV": {"valence": -4.4, "conduction": 1.16}, "peaks_that_it_adds_in_that_gap": [{"eV": 0.92, "state": "empty", "states_on_the_near_atoms": 1.0, "mostly_on": ["Hf195", "Hf140"]}], "bader_charges": {"Al312": 2.5, "O180": -1.47, "O181": -1.52, "O309": -1.53, "O219": -1.52, "O165": -1.54}, "their_changes_from_the_clean_stack": {"O180": -0.1, "O181": -0.18, "O309": -0.18, "O219": -0.18, "O165": -0.15}, "spin_on_the_near_atoms_muB": 0.0, "shift_of_the_oxide's_bands_eV_by_distance_from_that_interface": {"5 Å": -0.2, "8 Å": -0.23, "11 Å": -0.24, "15 Å": -0.18, "19 Å": -0.08}}, "LAK": {"oxide_edges_nearest_the_defect_in_the_clean_stack_eV": {"valence": -3.5}, "those_edges_as_the_layer_of_defects_shifts_them_eV": {"valence": -3.7, "conduction": 0.88}, "peaks_that_it_adds_in_that_gap": [{"eV": 0.72, "state": "empty", "states_on_the_near_atoms": 1.0, "mostly_on": ["Hf195", "Hf140"]}], "bader_charges": {"Al312": 2.5, "O180": -1.47, "O181": -1.52, "O309": -1.53, "O219": -1.52, "O165": -1.54}, "their_changes_from_the_clean_stack": {"O180": -0.1, "O181": -0.17, "O309": -0.17, "O219": -0.17, "O165": -0.15}, "spin_on_the_near_atoms_muB": 0.0, "shift_of_the_oxide's_bands_eV_by_distance_from_that_interface": {"5 Å": -0.2, "8 Å": -0.21, "11 Å": -0.24, "15 Å": -0.17, "19 Å": -0.07}}, "r²SCAN": {"oxide_edges_nearest_the_defect_in_the_clean_stack_eV": {"valence": -3.35}, "those_edges_as_the_layer_of_defects_shifts_them_eV": {"valence": -3.54, "conduction": 0.9}, "peaks_that_it_adds_in_that_gap": [{"eV": 0.7, "state": "empty", "states_on_the_near_atoms": 1.0, "mostly_on": ["Hf195", "Hf140"]}], "bader_charges": {"Al312": 2.5, "O180": -1.45, "O181": -1.51, "O309": -1.51, "O219": -1.51, "O165": -1.53}, "their_changes_from_the_clean_stack": {"O180": -0.11, "O181": -0.18, "O309": -0.19, "O219": -0.19, "O165": -0.16}, "spin_on_the_near_atoms_muB": 0.0, "shift_of_the_oxide's_bands_eV_by_distance_from_that_interface": {"5 Å": -0.19, "8 Å": -0.2, "11 Å": -0.22, "15 Å": -0.17, "19 Å": -0.07}}, "PBEsol": {"oxide_edges_nearest_the_defect_in_the_clean_stack_eV": {"valence": -2.92}, "those_edges_as_the_layer_of_defects_shifts_them_eV": {"valence": -3.07, "conduction": 0.82}, "peaks_that_it_adds_in_that_gap": [{"eV": 0.6, "state": "empty", "states_on_the_near_atoms": 1.0, "mostly_on": ["Hf195", "Hf140"]}], "bader_charges": {"Al312": 2.43, "O180": -1.4, "O181": -1.46, "O309": -1.47, "O219": -1.46, "O165": -1.48}, "their_changes_from_the_clean_stack": {"O180": -0.11, "O181": -0.2, "O309": -0.2, "O219": -0.2, "O165": -0.16}, "spin_on_the_near_atoms_muB": 0.0, "shift_of_the_oxide's_bands_eV_by_distance_from_that_interface": {"5 Å": -0.15, "8 Å": -0.17, "11 Å": -0.19, "15 Å": -0.14, "19 Å": -0.06}}}, "run_times": ["search of the defect's forms with the learned potential PET-MAD (311 atoms): 440 s on 16 vCPUs (AMD EPYC).", "relaxation with r²SCAN, 6 runs (311 atoms): 142 to 1,318 s each on 16 vCPUs (AMD EPYC, Intel Xeon).", "single point with r²SCAN, 4 runs (311 atoms): 356 to 970 s each on 32 vCPUs (AMD EPYC).", "relaxations with a learned potential, and not DFT (311 atoms): 15 s on one shared H100.", "single point with HSE06 (311 atoms): 339 s on one H100.", "single point with HSE06 (311 atoms): 586 s on one H200.", "single point with LAK, 2 runs (311 atoms): 738 to 1,319 s each on 32 vCPUs (AMD EPYC).", "single point with PBEsol, 2 runs (311 atoms): 500 to 780 s each on 32 vCPUs (AMD EPYC, Intel Xeon)."]}